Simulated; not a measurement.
{"formula": "InSi23", "space_group": "Pm-3n", "property": "Raman spectrum", "method": {"name": "harmonic modes at Γ, from force constants by perturbation theory in r²SCAN", "program": "The DFT code, with our own scripts for the modes and their symmetries", "known_error": "In our tests on 8 metals, half of 23 measured Raman lines were met within 2.1%, but three were 13 to 15% off."}, "notes": ["Only a few kinds of bond are examined in naming a mode's motion, so it may also stretch others.", "The lines' areas aren't calculated.", "The k-points can move a metal's low modes far: in our tests a denser mesh raised one by half in one metal, and made a large imaginary one real in another."], "caution": "Some of these results are doubtful; see the notes after them.", "values": {"lines_allowed_by_symmetry": 18, "strongest_line_cm-1": null, "strongest_line_percent_of_area": null, "strongest_line_efficiency_1e-9_per_cm_per_sr": null, "total_efficiency_1e-9_per_cm_per_sr": null, "lines": [{"frequency_cm-1": 115, "symmetry": "T2g", "kinetic_energy_and_motion": "Si 100%"}, {"frequency_cm-1": 152, "symmetry": "Eg", "kinetic_energy_and_motion": "Si 100%"}, {"frequency_cm-1": 174, "symmetry": "T2g", "kinetic_energy_and_motion": "Si 100%"}, {"frequency_cm-1": 185, "symmetry": "T2g", "kinetic_energy_and_motion": "Si 100%"}, {"frequency_cm-1": 224, "symmetry": "Eg", "kinetic_energy_and_motion": "Si 100%"}, {"frequency_cm-1": 299, "symmetry": "Eg", "kinetic_energy_and_motion": "Si 100%"}, {"frequency_cm-1": 303, "symmetry": "T2g", "kinetic_energy_and_motion": "Si 100%"}, {"frequency_cm-1": 333, "symmetry": "A1g", "kinetic_energy_and_motion": "Si 100%"}, {"frequency_cm-1": 405, "symmetry": "T2g", "kinetic_energy_and_motion": "Si 100%; stretches Si–Si"}, {"frequency_cm-1": 410, "symmetry": "Eg", "kinetic_energy_and_motion": "Si 100%; stretches Si–Si"}, {"frequency_cm-1": 427, "symmetry": "A1g", "kinetic_energy_and_motion": "Si 100%; stretches Si–Si"}, {"frequency_cm-1": 429, "symmetry": "Eg", "kinetic_energy_and_motion": "Si 100%; stretches Si–Si"}, {"frequency_cm-1": 442, "symmetry": "T2g", "kinetic_energy_and_motion": "Si 100%; stretches Si–Si"}, {"frequency_cm-1": 454, "symmetry": "T2g", "kinetic_energy_and_motion": "Si 100%; stretches Si–Si"}, {"frequency_cm-1": 455, "symmetry": "A1g", "kinetic_energy_and_motion": "Si 100%; stretches Si–Si"}, {"frequency_cm-1": 458, "symmetry": "T2g", "kinetic_energy_and_motion": "Si 100%; stretches Si–Si"}, {"frequency_cm-1": 459, "symmetry": "Eg", "kinetic_energy_and_motion": "Si 100%; stretches Si–Si"}, {"frequency_cm-1": 469, "symmetry": "Eg", "kinetic_energy_and_motion": "Si 100%; stretches Si–Si"}], "optical_modes_by_where_symmetry_allows_them": {"Raman": "3A1g + 7Eg + 8T2g", "infrared": "10T1u", "neither Raman nor infrared": "2A1u + 4A2g + 2A2u + 4Eu + 8T1g + 10T2u"}}, "structure": {"cell": {"a": 10.21}, "sites": [["In", "2a", 0, 0, 0], ["Si", "6c", 0.25, 0, 0.5], ["Si", "16i", 0.1836, 0.1836, 0.1836], ["Si", "24k", 0, 0.3083, 0.1173]], "relaxed_in": "r²SCAN", "starting_structure": "a calculated one from the Alexandria database"}, "ground_state": {"method": "r²SCAN", "program": "dft", "energy_above_hull_meV_per_atom": 118, "magnetic_order": "none"}, "notes_on_the_results": {"notes": ["In r²SCAN the crystal has no gap, so any laser would be in resonance.", "A separate calculation of its harmonic spectrum, by frozen waves, found no imaginary mode at its own wavevectors.", "The remaining notes are on the crystal's structure and ground state.", "The ground state's Fermi level lies about 0.3 eV above a gap of about 1.0 eV, with 2 electrons between them for every 48 atoms."]}, "run_times": {"this_property": ["r²SCAN DFPT Γ-point phonons with their ground state (48 atoms, 5×5×5 k-mesh): 72 min on 16 vCPUs (AMD EPYC)."]}}